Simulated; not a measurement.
{"formula": "BaCuSb2", "space_group": "P4/nmm", "property": "plasma frequency and Fermi velocity", "method": {"name": "r²SCAN+rVV10", "program": "The DFT code and BoltzTraP2 26.3.1", "known_error": "In our tests on 28 metals, its plasma frequencies missed the measured ones by 13% in the median and were mostly too high, most of all in the magnets Fe and FeSn, at 1.7 and 2.6 times the measured."}, "caution": "Some of these results are doubtful; see the notes after them.", "values": {"plasma_frequency_eV": null, "rms_fermi_velocity_1e5_m_per_s": null, "resistivity_times_mean_free_path_1e-16_ohm_m2": null}, "structure": {"origin_choice": 2, "cell": {"a": 4.465, "c": 11.453}, "sites": [["Ba", "2c", 0.25, 0.25, 0.2477], ["Cu", "2a", 0.75, 0.25, 0], ["Sb", "2b", 0.75, 0.25, 0.5], ["Sb", "2c", 0.25, 0.25, 0.8833]], "relaxed_in": "r²SCAN+rVV10", "starting_structure": "a calculated one from the Alexandria database"}, "ground_state": {"method": "r²SCAN+rVV10", "program": "dft", "energy_above_hull_meV_per_atom": 54, "magnetic_order": "none"}, "notes_on_the_results": {"notes": ["The sums over the Fermi surface are at 300 K, without spin–orbit coupling. The plasma frequency is Drude's, unscreened. All electrons are taken to have one mean free path λ, which isn't calculated. Correlations that make electrons heavier are left out. The figures below failed a check, so they are only a guide, and aren't given as values.", "The plasma frequency is 5.54 eV in the ab plane and 1.10 along c, with a root mean square of 4.57. The root-mean-square velocity is 6.42 × 10⁵ m/s. On their own k-mesh, these sums have 0.55 states per eV and atom at the Fermi level.", "The resistivity times λ is 12.7 × 10⁻¹⁶ Ω m² in the ab plane and 156 along c, with a harmonic mean of 18.3.", "These figures aren't settled: between the two densest k-meshes that were used, the lowest, the middle and the highest plasma frequency differ by 0.01, 0.39 and 0.39 eV, and their root mean square by 7%.", "These figures fail our check of the slopes at some points, where the interpolated ones are about 8% too shallow.", "The remaining notes are on the crystal's structure and ground state.", "Another structure of this formula, one from Alexandria in space group Cmcm, lies 42 meV per atom below the crystal."]}, "run_times": {"this_property": ["r²SCAN+rVV10 single point with band energies (8 atoms, 196 k-points, bands at 45 k-points): 21 s on 4 vCPUs (Intel Xeon).", "r²SCAN+rVV10 single point with band energies, 20 runs (8 atoms, 196 k-points): from 10 s (bands at 105 k-points) to 67 s (bands at 1,543 k-points) on 16 vCPUs (Intel Xeon), summing to 11 min.", "BoltzTraP2, band interpolation and Boltzmann transport, 5 runs (8 atoms): from 3 s (5 bands, 45 irreducible k-points) to 17 s (7 bands, 1,440 irreducible k-points) on 4 vCPUs (Intel Xeon), summing to 40 s.", "BoltzTraP2, band interpolation and Boltzmann transport, 2 runs (8 atoms): 73 s (7 bands, 3,927 irreducible k-points) and 11 min (8 bands, 10,800 irreducible k-points) on 32 vCPUs (Intel Xeon).", "Together these used 9.2 vCPU-hours."]}}